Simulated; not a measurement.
{"material": "amorphous Ta₀.₆Hf₀.₄O₂.₃ on Si", "family": "amorphous insulators on silicon, germanium and other cubic channels", "design": {"channel": "Si", "host": "Ta", "guest": "Hf", "share": 0.4, "nitrogen": 0}, "what": "one periodic stack of amorphous Ta₀.₆Hf₀.₄O₂.₃ and Si(001), with two interfaces", "formula": "Hf13Ta20O92Si88", "method": "A stack is periodic, with two abrupt interfaces on Si(001), and has no native oxide, interlayer, hydrogen or fixed charge. The insulator has just enough extra anions to take the electrons of the faces' cut bonds. The insulator was melted and quenched between the faces by the learned potential PET-MAD, with every mass set to 25 u, under restraints that keep the channel whole, its back bonds free of anions, the anions apart and the film unpolarised. Then r²SCAN relaxed it for up to about eight steps at one k-point, with the channel's inner planes held, and lined up the two sides by the potentials at their atoms. The insulator's edges are medians over 6 cells of the glass alone, which PET-MAD quenched and r²SCAN relaxed. They are from PBE0 with 1/ε∞ of exact exchange, in one snapshot of PET-MAD's zero-point and 300 K vibrations. The channel's edges are HSE06's at r²SCAN's lattice, with the valence edge raised as spin–orbit coupling raises r²SCAN's. The code is our DFT code, but for the channel's lattice and spin–orbit shift and the glass's ε∞, which are VASP's.", "check_against_measurements": {"summary": "This method failed its check, against internal photoemission from one group on 12 channels and photoemission from seven groups on silicon. Between channels, a change in the insulator's conduction edge over the channel's valence edge was 0.68 eV off (root mean square), where 0.5 was allowed and predicting no change gives 0.70. A change of insulator was 0.69 eV off for electrons, against 0.64, and 0.87 for holes, against 0.92. Without silica, both were about twice as far off as predicting no change. Against internal photoemission, the conduction edges of insulators other than silica lay 0.5 eV too low on silicon, on average, and 0.5 eV too high on germanium. Barriers for holes were 0.7 eV too high on average, and Al₂O₃'s and HfO₂'s on silicon 0.9 to 2.3 eV too high. Nine of the alloy channels weren't compared, SiGe among them. The channel's gap, which the barrier for electrons subtracts, is unchecked, as are the density, the permittivity and the bonds.", "properties": {}}, "caveats": ["The potential feels no long-range field, and it sets where the ions near the interface end up, and so the interface's dipole. Melting eight pairs again in r²SCAN moved their mean barriers by up to 0.7 eV, and the standard errors leave that out.", "A stack has a gap if r²SCAN gives it over 0.3 eV at its one k-point. The others are averaged in, and the mean is unsound if they are the majority.", "By our own rule, a cell is partly crystallised if its cations' strongest Bragg peak is over half a perfect crystal's. Glassy ones have 0.15 to 0.4 of it, and some lie between.", "The hybrid's gaps of these glasses can miss those of real films by about 2 eV either way. Silica's is 9.9 eV against a measured 8.9 (Afanas'ev and Stesmans, 2000)."], "against_photoemission": "This very pair wasn't compared. In the check's Ta₂O₅ on Si, the barrier for holes is 0.53 eV above one group's measured value. This design may miss by another amount.", "this_stack": {"electron_barrier_ev": 1.189, "hole_barrier_ev": 3.327, "r2scan_gap_at_one_k_point_ev": 1.299}, "mean_of_all_stacks": {"electron_barrier_ev": 0.899, "hole_barrier_ev": 3.616, "percent_with_a_gap": 100.0}, "partly_crystallised": false, "strongest_bragg_peak_of_the_cations": 0.296, "mean_atom_of_the_channel_faces": {"bonds_to_insulator_anions": 2.0, "bonds_to_insulator_cations": 0.0, "bonds_along_the_face": 0.0, "share_with_under_four_bonds": 0.0}, "largest_force_left_ev_angstrom": 0.149, "quench_ps": 13.8, "structure_from_learned_potential": {"lattice_angstrom": [[10.88, 0.0, 0.0], [0.0, 10.88, 0.0], [0.0, 0.0, 31.328]], "sites_fractional": [["Si", 0.9787, 0.9839, 0.4294], ["Si", 0.273, 0.2691, 0.4357], ["Si", 0.9674, 0.4812, 0.4286], ["Si", 0.2638, 0.7708, 0.4348], ["Si", 0.4715, 0.9746, 0.4304], ["Si", 0.767, 0.2718, 0.4354], ["Si", 0.4721, 0.4829, 0.433], ["Si", 0.7747, 0.7771, 0.4317], ["Si", 0.1247, 0.3734, 0.3927], ["Si", 0.3717, 0.126, 0.3901], ["Si", 0.1231, 0.8741, 0.3897], ["Si", 0.3671, 0.6254, 0.391], ["Si", 0.6216, 0.376, 0.3924], ["Si", 0.8682, 0.1281, 0.3902], ["Si", 0.6222, 0.8737, 0.3899], ["Si", 0.8679, 0.6276, 0.3875], ["Si", 0.0005, 0.2489, 0.348], ["Si", 0.2478, 0.0008, 0.3469], ["Si", 0.0009, 0.7483, 0.3463], ["Si", 0.2452, 0.4992, 0.3476], ["Si", 0.501, 0.2488, 0.3478], ["Si", 0.7464, 0.0009, 0.347], ["Si", 0.4986, 0.746, 0.3475], ["Si", 0.7436, 0.4987, 0.3468], ["Si", 0.125, 0.125, 0.3039], ["Si", 0.375, 0.375, 0.3039], ["Si", 0.125, 0.625, 0.3039], ["Si", 0.375, 0.875, 0.3039], ["Si", 0.625, 0.125, 0.3039], ["Si", 0.875, 0.375, 0.3039], ["Si", 0.625, 0.625, 0.3039], ["Si", 0.875, 0.875, 0.3039], ["Si", 0.0, 0.0, 0.2605], ["Si", 0.25, 0.25, 0.2605], ["Si", 0.0, 0.5, 0.2605], ["Si", 0.25, 0.75, 0.2605], ["Si", 0.5, 0.0, 0.2605], ["Si", 0.75, 0.25, 0.2605], ["Si", 0.5, 0.5, 0.2605], ["Si", 0.75, 0.75, 0.2605], ["Si", 0.125, 0.375, 0.217], ["Si", 0.375, 0.125, 0.217], ["Si", 0.125, 0.875, 0.217], ["Si", 0.375, 0.625, 0.217], ["Si", 0.625, 0.375, 0.217], ["Si", 0.875, 0.125, 0.217], ["Si", 0.625, 0.875, 0.217], ["Si", 0.875, 0.625, 0.217], ["Si", 0.0, 0.25, 0.1736], ["Si", 0.25, 0.0, 0.1736], ["Si", 0.0, 0.75, 0.1736], ["Si", 0.25, 0.5, 0.1736], ["Si", 0.5, 0.25, 0.1736], ["Si", 0.75, 0.0, 0.1736], ["Si", 0.5, 0.75, 0.1736], ["Si", 0.75, 0.5, 0.1736], ["Si", 0.125, 0.125, 0.1302], ["Si", 0.375, 0.375, 0.1302], ["Si", 0.125, 0.625, 0.1302], ["Si", 0.375, 0.875, 0.1302], ["Si", 0.625, 0.125, 0.1302], ["Si", 0.875, 0.375, 0.1302], ["Si", 0.625, 0.625, 0.1302], ["Si", 0.875, 0.875, 0.1302], ["Si", 0.0048, 0.9983, 0.0848], ["Si", 0.2536, 0.2442, 0.0878], ["Si", 0.0083, 0.4959, 0.0866], ["Si", 0.25, 0.7526, 0.0865], ["Si", 0.5049, 0.9961, 0.0868], ["Si", 0.7449, 0.2509, 0.0847], ["Si", 0.5068, 0.497, 0.0849], ["Si", 0.7494, 0.7465, 0.0863], ["Si", 0.1434, 0.3737, 0.0435], ["Si", 0.3723, 0.1136, 0.045], ["Si", 0.1299, 0.8707, 0.0385], ["Si", 0.3897, 0.6381, 0.0459], ["Si", 0.6191, 0.3686, 0.0361], ["Si", 0.8767, 0.1273, 0.0432], ["Si", 0.6285, 0.8741, 0.0417], ["Si", 0.8764, 0.6174, 0.0449], ["Si", 0.9922, 0.2689, 0.0031], ["Si", 0.2782, 0.9773, 0.9953], ["Si", 0.9753, 0.7611, 0.0007], ["Si", 0.2735, 0.5148, 0.0034], ["Si", 0.4774, 0.2309, 0.995], ["Si", 0.7763, 0.9781, 0.0004], ["Si", 0.4875, 0.7725, 0.9955], ["Si", 0.7828, 0.4733, 0.9983], ["O", 0.8713, 0.3773, 0.4456], ["O", 0.0532, 0.2633, 0.5392], ["O", 0.4217, 0.6927, 0.6991], ["O", 0.9743, 0.7628, 0.5388], ["O", 0.8308, 0.2888, 0.7668], ["Hf", 0.6182, 0.1101, 0.5185], ["O", 0.7631, 0.0022, 0.5363], ["O", 0.2831, 0.2547, 0.6125], ["O", 0.4092, 0.8865, 0.6365], ["O", 0.6163, 0.2897, 0.7331], ["O", 0.5412, 0.7248, 0.9492], ["Hf", 0.7445, 0.2349, 0.8241], ["O", 0.8806, 0.8771, 0.4454], ["O", 0.4044, 0.8347, 0.7662], ["Hf", 0.7112, 0.4347, 0.7538], ["O", 0.7023, 0.1624, 0.8829], ["O", 0.1074, 0.5253, 0.5525], ["Ta", 0.2367, 0.4413, 0.7769], ["Ta", 0.0777, 0.6485, 0.5148], ["O", 0.1328, 0.5817, 0.7466], ["Hf", 0.9968, 0.3863, 0.5844], ["O", 0.8085, 0.8543, 0.7992], ["O", 0.8379, 0.0834, 0.8106], ["O", 0.1499, 0.582, 0.9853], ["O", 0.7264, 0.6493, 0.8748], ["O", 0.4503, 0.5661, 0.8796], ["O", 0.5158, 0.0091, 0.5644], ["O", 0.5042, 0.7639, 0.5401], ["Ta", 0.4031, 0.1798, 0.8331], ["O", 0.5584, 0.1919, 0.8128], ["O", 0.7162, 0.6309, 0.7623], ["O", 0.743, 0.7725, 0.5738], ["O", 0.6942, 0.4273, 0.8174], ["Ta", 0.7548, 0.8348, 0.6912], ["O", 0.4819, 0.0601, 0.7131], ["O", 0.0886, 0.3945, 0.6366], ["Ta", 0.61, 0.0593, 0.9135], ["O", 0.3652, 0.5682, 0.7853], ["O", 0.4249, 0.3395, 0.6797], ["Hf", 0.9946, 0.2933, 0.7371], ["O", 0.7036, 0.1723, 0.6641], ["O", 0.3739, 0.3769, 0.4476], ["O", 0.5587, 0.1425, 0.9647], ["Ta", 0.8574, 0.1367, 0.6441], ["O", 0.2607, 0.0737, 0.5518], ["O", 0.7583, 0.5268, 0.9511], ["O", 0.7361, 0.9997, 0.9517], ["O", 0.19, 0.6707, 0.8968], ["O", 0.1368, 0.2095, 0.8709], ["O", 0.4526, 0.0902, 0.8835], ["Ta", 0.0841, 0.5824, 0.9285], ["Ta", 0.9173, 0.9917, 0.7694], ["Hf", 0.486, 0.5435, 0.6663], ["Hf", 0.7699, 0.4733, 0.891], ["O", 0.613, 0.8151, 0.7229], ["Ta", 0.7581, 0.7039, 0.8152], ["O", 0.9845, 0.7106, 0.9515], ["O", 0.2446, 0.0508, 0.9522], ["O", 0.3088, 0.0506, 0.8071], ["Hf", 0.3001, 0.6515, 0.8456], ["O", 0.9162, 0.7588, 0.7221], ["O", 0.3639, 0.3118, 0.8764], ["Hf", 0.5106, 0.6751, 0.7585], ["O", 0.8921, 0.3725, 0.9874], ["O", 0.8707, 0.3273, 0.8624], ["Hf", 0.5477, 0.8485, 0.5998], ["O", 0.8759, 0.2425, 0.5992], ["O", 0.5362, 0.0309, 0.4722], ["O", 0.5212, 0.558, 0.4754], ["Hf", 0.4145, 0.8867, 0.6997], ["Ta", 0.4403, 0.4224, 0.9144], ["Ta", 0.8723, 0.9024, 0.5645], ["O", 0.3707, 0.5091, 0.9624], ["O", 0.3976, 0.7951, 0.8728], ["Ta", 0.5492, 0.7433, 0.8879], ["O", 0.8884, 0.9729, 0.6197], ["O", 0.9188, 0.621, 0.8071], ["O", 0.2148, 0.7655, 0.8095], ["O", 0.4943, 0.2349, 0.5428], ["O", 0.0192, 0.1239, 0.7543], ["Ta", 0.1193, 0.1179, 0.5202], ["O", 0.873, 0.5163, 0.591], ["O", 0.3699, 0.8721, 0.4463], ["O", 0.384, 0.8758, 0.9821], ["O", 0.8933, 0.4773, 0.7255], ["O", 0.6228, 0.8975, 0.8865], ["O", 0.3309, 0.3054, 0.7917], ["O", 0.6041, 0.389, 0.9097], ["O", 0.1946, 0.4935, 0.8353], ["O", 0.5546, 0.6676, 0.6219], ["O", 0.0145, 0.9985, 0.5476], ["Ta", 0.9686, 0.6182, 0.7493], ["O", 0.2256, 0.2053, 0.4785], ["Ta", 0.5415, 0.2019, 0.6891], ["O", 0.7268, 0.7219, 0.4773], ["O", 0.0548, 0.2119, 0.9611], ["Ta", 0.2429, 0.91, 0.7787], ["O", 0.6531, 0.4683, 0.6443], ["O", 0.7154, 0.2205, 0.48], ["O", 0.9569, 0.5207, 0.8909], ["O", 0.79, 0.692, 0.6569], ["O", 0.5545, 0.517, 0.7259], ["Hf", 0.2082, 0.2175, 0.9285], ["Ta", 0.4011, 0.147, 0.5816], ["O", 0.0473, 0.0503, 0.4683], ["O", 0.2061, 0.7198, 0.481], ["O", 0.882, 0.8753, 0.9965], ["Ta", 0.7278, 0.5901, 0.6121], ["O", 0.2432, 0.9285, 0.7187], ["O", 0.6693, 0.9059, 0.6461], ["O", 0.0619, 0.9101, 0.7832], ["O", 0.6584, 0.5412, 0.5537], ["O", 0.186, 0.3565, 0.7179], ["O", 0.3769, 0.2835, 0.9586], ["O", 0.8352, 0.9832, 0.7129], ["O", 0.9682, 0.2106, 0.6791], ["O", 0.0015, 0.5623, 0.4718], ["Hf", 0.0558, 0.3681, 0.859], ["O", 0.4895, 0.1502, 0.6318], ["Ta", 0.2508, 0.3667, 0.6577], ["Ta", 0.6079, 0.655, 0.5153], ["O", 0.1526, 0.4117, 0.9178], ["O", 0.3143, 0.5155, 0.6418], ["O", 0.0714, 0.3635, 0.7918], ["O", 0.5767, 0.7192, 0.8203]]}, "structure_after_r2scan": {"lattice_angstrom": [[10.88, 0.0, 0.0], [0.0, 10.88, 0.0], [0.0, 0.0, 31.328]], "sites_fractional": [["Si", 0.9784, 0.9849, 0.4313], ["Si", 0.271, 0.269, 0.4351], ["Si", 0.965, 0.4833, 0.4302], ["Si", 0.2643, 0.7718, 0.4355], ["Si", 0.4719, 0.9742, 0.4314], ["Si", 0.7669, 0.2735, 0.4352], ["Si", 0.4681, 0.4815, 0.4328], ["Si", 0.7743, 0.7789, 0.432], ["Si", 0.1226, 0.3755, 0.3937], ["Si", 0.3715, 0.1255, 0.3909], ["Si", 0.1224, 0.8753, 0.3911], ["Si", 0.366, 0.6262, 0.3913], ["Si", 0.6208, 0.3772, 0.3928], ["Si", 0.869, 0.1284, 0.3912], ["Si", 0.622, 0.8749, 0.3904], ["Si", 0.8679, 0.6288, 0.3882], ["Si", 0.0001, 0.2494, 0.3482], ["Si", 0.2478, 0.0002, 0.3472], ["Si", 0.0014, 0.7491, 0.3467], ["Si", 0.2447, 0.4991, 0.3477], ["Si", 0.5006, 0.2486, 0.3479], ["Si", 0.7473, 0.0015, 0.3472], ["Si", 0.4988, 0.7464, 0.3476], ["Si", 0.744, 0.4991, 0.3469], ["Si", 0.125, 0.125, 0.3039], ["Si", 0.375, 0.375, 0.3039], ["Si", 0.125, 0.625, 0.3039], ["Si", 0.375, 0.875, 0.3039], ["Si", 0.625, 0.125, 0.3039], ["Si", 0.875, 0.375, 0.3039], ["Si", 0.625, 0.625, 0.3039], ["Si", 0.875, 0.875, 0.3039], ["Si", 0.0, 0.0, 0.2605], ["Si", 0.25, 0.25, 0.2605], ["Si", 0.0, 0.5, 0.2605], ["Si", 0.25, 0.75, 0.2605], ["Si", 0.5, 0.0, 0.2605], ["Si", 0.75, 0.25, 0.2605], ["Si", 0.5, 0.5, 0.2605], ["Si", 0.75, 0.75, 0.2605], ["Si", 0.125, 0.375, 0.217], ["Si", 0.375, 0.125, 0.217], ["Si", 0.125, 0.875, 0.217], ["Si", 0.375, 0.625, 0.217], ["Si", 0.625, 0.375, 0.217], ["Si", 0.875, 0.125, 0.217], ["Si", 0.625, 0.875, 0.217], ["Si", 0.875, 0.625, 0.217], ["Si", 0.0, 0.25, 0.1736], ["Si", 0.25, 0.0, 0.1736], ["Si", 0.0, 0.75, 0.1736], ["Si", 0.25, 0.5, 0.1736], ["Si", 0.5, 0.25, 0.1736], ["Si", 0.75, 0.0, 0.1736], ["Si", 0.5, 0.75, 0.1736], ["Si", 0.75, 0.5, 0.1736], ["Si", 0.125, 0.125, 0.1302], ["Si", 0.375, 0.375, 0.1302], ["Si", 0.125, 0.625, 0.1302], ["Si", 0.375, 0.875, 0.1302], ["Si", 0.625, 0.125, 0.1302], ["Si", 0.875, 0.375, 0.1302], ["Si", 0.625, 0.625, 0.1302], ["Si", 0.875, 0.875, 0.1302], ["Si", 0.0053, 0.9969, 0.0857], ["Si", 0.2533, 0.2448, 0.0884], ["Si", 0.0084, 0.4964, 0.0869], ["Si", 0.2496, 0.753, 0.0872], ["Si", 0.5043, 0.9968, 0.0874], ["Si", 0.7448, 0.2513, 0.0851], ["Si", 0.5072, 0.4963, 0.0856], ["Si", 0.7491, 0.7475, 0.0867], ["Si", 0.1446, 0.3746, 0.0441], ["Si", 0.3708, 0.114, 0.046], ["Si", 0.129, 0.8701, 0.0393], ["Si", 0.3904, 0.639, 0.0477], ["Si", 0.6176, 0.3686, 0.0359], ["Si", 0.8798, 0.1284, 0.0451], ["Si", 0.6301, 0.8784, 0.0421], ["Si", 0.8749, 0.6169, 0.0455], ["Si", 0.994, 0.2691, 0.0052], ["Si", 0.2769, 0.9774, 0.9974], ["Si", 0.9735, 0.7611, 0.0026], ["Si", 0.2758, 0.5156, 0.005], ["Si", 0.4767, 0.2299, 0.9964], ["Si", 0.7804, 0.9834, 0.0021], ["Si", 0.4869, 0.7748, 0.9988], ["Si", 0.7827, 0.4723, 0.9996], ["O", 0.8702, 0.3785, 0.4475], ["O", 0.0556, 0.2725, 0.5403], ["O", 0.4304, 0.7077, 0.7009], ["O", 0.9729, 0.7725, 0.5399], ["O", 0.8356, 0.2981, 0.7679], ["Hf", 0.6183, 0.1144, 0.5184], ["O", 0.761, 0.009, 0.5402], ["O", 0.2904, 0.2721, 0.6135], ["O", 0.4082, 0.897, 0.6368], ["O", 0.6196, 0.3036, 0.7343], ["O", 0.5424, 0.7227, 0.9529], ["Hf", 0.7509, 0.2377, 0.8252], ["O", 0.879, 0.8786, 0.4476], ["O", 0.4111, 0.8478, 0.7673], ["Hf", 0.7162, 0.4456, 0.7563], ["O", 0.7066, 0.1653, 0.8832], ["O", 0.1081, 0.5368, 0.5543], ["Ta", 0.2422, 0.4523, 0.7788], ["Ta", 0.0745, 0.6556, 0.5152], ["O", 0.1332, 0.597, 0.7507], ["Hf", 0.0011, 0.3971, 0.5854], ["O", 0.8162, 0.8657, 0.8025], ["O", 0.8456, 0.0903, 0.8104], ["O", 0.1534, 0.583, 0.9863], ["O", 0.7278, 0.6525, 0.8773], ["O", 0.453, 0.5699, 0.8816], ["O", 0.5143, 0.0195, 0.5662], ["O", 0.5067, 0.7705, 0.5409], ["Ta", 0.4095, 0.1873, 0.8342], ["O", 0.5642, 0.2, 0.8133], ["O", 0.7197, 0.6407, 0.7666], ["O", 0.7472, 0.7825, 0.58], ["O", 0.6991, 0.4324, 0.8201], ["Ta", 0.7579, 0.8494, 0.691], ["O", 0.4891, 0.0746, 0.7137], ["O", 0.0907, 0.4043, 0.6381], ["Ta", 0.6168, 0.0628, 0.9154], ["O", 0.369, 0.5817, 0.7874], ["O", 0.4272, 0.353, 0.6821], ["Hf", 0.9993, 0.3028, 0.7389], ["O", 0.7113, 0.1878, 0.666], ["O", 0.3721, 0.3752, 0.4484], ["O", 0.5565, 0.1387, 0.9665], ["Ta", 0.8637, 0.1436, 0.6467], ["O", 0.2596, 0.0862, 0.5549], ["O", 0.7624, 0.5252, 0.9518], ["O", 0.7484, 0.0161, 0.9532], ["O", 0.1907, 0.676, 0.8986], ["O", 0.1385, 0.213, 0.8724], ["O", 0.4609, 0.0957, 0.8833], ["Ta", 0.0854, 0.5852, 0.9299], ["Ta", 0.9243, 0.9977, 0.7687], ["Hf", 0.4893, 0.5565, 0.668], ["Hf", 0.7731, 0.4751, 0.8915], ["O", 0.6234, 0.828, 0.7263], ["Ta", 0.7617, 0.7169, 0.8187], ["O", 0.9841, 0.7106, 0.9534], ["O", 0.2438, 0.0509, 0.954], ["O", 0.3104, 0.0626, 0.8077], ["Hf", 0.303, 0.6615, 0.8485], ["O", 0.9162, 0.7771, 0.7245], ["O", 0.3659, 0.3153, 0.8776], ["Hf", 0.517, 0.6884, 0.7605], ["O", 0.8926, 0.3716, 0.9901], ["O", 0.8759, 0.3284, 0.8639], ["Hf", 0.5466, 0.8577, 0.6001], ["O", 0.8853, 0.2499, 0.6021], ["O", 0.5366, 0.0281, 0.474], ["O", 0.5108, 0.554, 0.4769], ["Hf", 0.4227, 0.9006, 0.6998], ["Ta", 0.4423, 0.4244, 0.9161], ["Ta", 0.8752, 0.9111, 0.567], ["O", 0.3753, 0.5088, 0.9647], ["O", 0.4015, 0.7997, 0.878], ["Ta", 0.5523, 0.7435, 0.8921], ["O", 0.8869, 0.975, 0.6241], ["O", 0.9217, 0.6334, 0.8096], ["O", 0.2248, 0.7847, 0.8144], ["O", 0.4956, 0.243, 0.542], ["O", 0.0254, 0.1334, 0.7567], ["Ta", 0.1196, 0.126, 0.5215], ["O", 0.8743, 0.5233, 0.5945], ["O", 0.3709, 0.8718, 0.4482], ["O", 0.382, 0.8749, 0.9844], ["O", 0.8973, 0.4903, 0.7288], ["O", 0.6276, 0.8973, 0.8924], ["O", 0.3384, 0.319, 0.7936], ["O", 0.6055, 0.3902, 0.9117], ["O", 0.1989, 0.5019, 0.8371], ["O", 0.5534, 0.6795, 0.6234], ["O", 0.0144, 0.0113, 0.5526], ["Ta", 0.9696, 0.6343, 0.7516], ["O", 0.2248, 0.2059, 0.4788], ["Ta", 0.5471, 0.2166, 0.6895], ["O", 0.7216, 0.7237, 0.4776], ["O", 0.0553, 0.2128, 0.9626], ["Ta", 0.2503, 0.9217, 0.7791], ["O", 0.6532, 0.4813, 0.645], ["O", 0.7153, 0.2214, 0.4801], ["O", 0.9593, 0.5233, 0.8917], ["O", 0.7878, 0.7015, 0.66], ["O", 0.5616, 0.5318, 0.7274], ["Hf", 0.2081, 0.2174, 0.9305], ["Ta", 0.4041, 0.1595, 0.5819], ["O", 0.043, 0.0488, 0.472], ["O", 0.2062, 0.7205, 0.4819], ["O", 0.8804, 0.8751, 0.9978], ["Ta", 0.7295, 0.6035, 0.6124], ["O", 0.2535, 0.9418, 0.7187], ["O", 0.6599, 0.9191, 0.6485], ["O", 0.0687, 0.913, 0.7809], ["O", 0.6607, 0.5553, 0.5546], ["O", 0.1901, 0.3726, 0.7198], ["O", 0.3765, 0.2837, 0.96], ["O", 0.8393, 0.9997, 0.7132], ["O", 0.9769, 0.2157, 0.6815], ["O", 0.9945, 0.5645, 0.4743], ["Hf", 0.0602, 0.3714, 0.8604], ["O", 0.4958, 0.1692, 0.632], ["Ta", 0.2541, 0.3805, 0.6591], ["Ta", 0.6001, 0.6565, 0.5137], ["O", 0.1544, 0.4143, 0.9194], ["O", 0.3146, 0.5314, 0.6452], ["O", 0.0783, 0.3688, 0.7937], ["O", 0.5797, 0.7316, 0.8231]]}, "definitions": "The barrier for holes is the channel's valence edge less the insulator's, and that for electrons is the insulator's conduction edge less the channel's. By our own rule, the glass's valence edge passes over one filled level for every 20 anions, which in oxides usually puts it 0.2 to 0.7 eV under the highest, and with nitrogen can put it further. Its conduction edge passes over up to as many empty levels that are spread over fewer than ten atoms.", "run_times": ["r²SCAN and HSE06 on the channel's crystal in our DFT code (8 atoms): 26 s on 16 vCPUs (Intel Xeon).", "melt, quench and vibrations of the glass with PET-MAD, 6 runs (99 atoms): 2,014 to 2,420 s each on 4 vCPUs (AMD EPYC).", "r²SCAN relaxation of the glass in our DFT code, 6 runs (99 atoms): 110 to 450 s each on 16 vCPUs (AMD EPYC, Intel Xeon).", "levels of the glass in our DFT code, once with HSE06 and twice with dielectric-dependent PBE0, 6 runs (99 atoms): 310 to 580 s each on 16 vCPUs (AMD EPYC, Intel Xeon).", "melt and quench of the insulator on the channel with PET-MAD, 10 runs (213 atoms): 583 to 1,486 s each on 16 vCPUs (AMD EPYC, Intel Xeon).", "r²SCAN relaxation of the stack in our DFT code, 10 runs (213 atoms): 142 to 444 s each on 16 vCPUs (AMD EPYC, Intel Xeon)."]}